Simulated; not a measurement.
{"formula": "C24H36CoN2O8", "space_group": "P1", "property": "refractive index and optical absorption", "method": {"name": "r²SCAN+rVV10 by independent particles, moved to HSE06's gap, without excitons, local fields, phonons or spin–orbit coupling", "program": "dft", "known_error": "We have no test on magnets, and in our tests on 54 other crystals with direct gaps over 1.2 eV, it missed the refractive index measured below the gap by 3% on average."}, "notes": ["The onsets share the error of HSE06's gap. In our tests on 44 magnetic insulators of 3d metals, HSE06 missed the measured gap, mostly an edge of absorption, by 0.7 eV on average, and was usually too wide.", "Coordinates of k are in the reciprocal axes of the conventional cell.", "The remaining notes are on the crystal's structure and ground state.", "Without a U, the gap in r²SCAN+rVV10 of a compound with moments on an open d shell can be several times too narrow.", "r²SCAN+rVV10 can choose the wrong magnetic order, or give one to a crystal that really has none."], "caution": "Some of these results are doubtful; see the notes after them.", "structure": {"cell": {"a": 7.092, "b": 8.573, "c": 10.73, "alpha": 71.39, "beta": 82.98, "gamma": 84.19}, "sites": [["N", "1a", -0.0113, -0.01, 0.0011], ["N", "1a", 0.2446, 0.439, 0.7559], ["H", "1a", -0.011, 0.8551, 0.2046], ["H", "1a", 0.0523, 0.6203, 0.8032], ["H", "1a", 0.1815, 0.6285, 0.5798], ["H", "1a", 0.168, 0.8456, 0.9038], ["H", "1a", 0.2157, 0.5231, 0.9214], ["H", "1a", 0.248, 0.4673, 0.4269], ["H", "1a", 0.2938, 0.6732, 0.7697], ["H", "1a", 0.287, 0.9491, 0.6631], ["H", "1a", 0.2948, 0.2845, 0.5554], ["H", "1a", 0.2671, 0.7283, 0.1084], ["H", "1a", 0.3376, 0.195, 0.0709], ["H", "1a", 0.3416, 0.8317, 0.2092], ["H", "1a", 0.3696, 0.92, 0.0344], ["H", "1a", 0.4403, 0.1364, 0.2474], ["H", "1a", 0.4493, 0.4483, 0.5108], ["H", "1a", 0.4918, 0.397, 0.8508], ["H", "1a", 0.5226, 0.063, 0.4765], ["H", "1a", 0.5373, 0.4677, 0.678], ["H", "1a", 0.5442, 0.5207, 0.0208], ["H", "1a", 0.5822, 0.8152, 0.3434], ["H", "1a", 0.6338, 0.7511, 0.8161], ["H", "1a", 0.6342, 0.6529, 0.1839], ["H", "1a", 0.6408, 0.9352, 0.7314], ["H", "1a", 0.7423, 0.5133, 0.958], ["H", "1a", 0.7066, 0.9958, 0.9577], ["H", "1a", 0.7275, 0.9569, 0.1266], ["H", "1a", 0.7373, 0.7181, 0.5505], ["H", "1a", 0.8299, 0.3909, 0.2391], ["H", "1a", 0.8469, 0.235, 0.7067], ["H", "1a", 0.8905, 0.5066, 0.7054], ["H", "1a", 0.8787, 0.975, 0.392], ["H", "1a", 0.9598, 0.9033, 0.6199], ["H", "1a", 0.9483, 0.1548, 0.1693], ["H", "1a", 0.9822, 0.2911, 0.449], ["H", "1a", 0.9402, 0.9047, 0.8461], ["H", "1a", 0.9633, 0.745, 0.9979], ["Co", "1a", 0.1058, 0.2182, 0.8755], ["C", "1a", 0.0211, 0.9929, 0.4101], ["C", "1a", 0.0174, 0.8625, 0.9341], ["C", "1a", 0.0673, 0.9524, 0.5393], ["C", "1a", 0.0816, 0.9383, 0.1277], ["C", "1a", 0.0917, 0.0951, 0.1669], ["C", "1a", 0.154, 0.0583, 0.3033], ["C", "1a", 0.1796, 0.4937, 0.6189], ["C", "1a", 0.1996, 0.5724, 0.8158], ["C", "1a", 0.2488, 0.977, 0.5632], ["C", "1a", 0.277, 0.8499, 0.118], ["C", "1a", 0.3015, 0.4179, 0.5238], ["C", "1a", 0.3351, 0.0835, 0.3281], ["C", "1a", 0.3818, 0.0422, 0.4576], ["C", "1a", 0.4487, 0.388, 0.7591], ["C", "1a", 0.4872, 0.2076, 0.7664], ["C", "1a", 0.6735, 0.7022, 0.364], ["C", "1a", 0.6997, 0.6111, 0.276], ["C", "1a", 0.7295, 0.2105, 0.0077], ["C", "1a", 0.761, 0.6479, 0.4809], ["C", "1a", 0.7831, 0.0288, 0.0272], ["C", "1a", 0.8111, 0.463, 0.307], ["C", "1a", 0.8755, 0.501, 0.511], ["C", "1a", 0.8977, 0.4075, 0.4242], ["C", "1a", 0.972, 0.4474, 0.6368], ["O", "1a", 0.1993, 0.2107, 0.0632], ["O", "1a", 0.3529, 0.1135, 0.8174], ["O", "1a", 0.5661, 0.2499, 0.0506], ["O", "1a", 0.6442, 0.5935, 0.9771], ["O", "1a", 0.6492, 0.1562, 0.7293], ["O", "1a", 0.6567, 0.8234, 0.7257], ["O", "1a", 0.8514, 0.3141, 0.9456], ["O", "1a", 0.9789, 0.272, 0.6977]], "relaxed_in": "r²SCAN+rVV10", "starting_structure": "a measured one from the Crystallography Open Database"}, "values": {"refractive_index_at_long_wavelengths": 1.57, "electronic_permittivity": 2.48, "refractive_index_at_589_nm": 1.59, "refractive_index_at_589_nm_by_polarisation": {"at 4° from b": 1.55, "at 40° from a": 1.6, "at 37° from c": 1.61}, "birefringence_at_long_wavelengths": 0.057, "birefringence_at_589_nm": 0.061, "abbe_number": 63, "onset_of_direct_absorption_at_1_per_μm_eV": 6.4, "onset_above_band_gap_eV": 1.88, "onset_of_direct_absorption_at_10_per_μm_eV": 7.73, "direct_absorption_at_589_nm_per_μm": 0, "efficiency_of_an_ideal_solar_cell_0.5_μm_thick_by_direct_absorption_percent": 0.0}, "ground_state": {"method": "r²SCAN+rVV10", "program": "dft", "energy_above_hull_meV_per_atom": 138, "magnetic_order": "ferromagnetic", "kind_of_order_is_decided_in_this_method": false}, "notes_on_the_results": {"notes": ["Every transition is moved up by 2.95 eV, which makes the least direct gap 4.89 eV, as in HSE06. The band gap in HSE06 is 4.53 eV, and without a phonon or the flip of a spin nothing is absorbed between the two.", "The transition across r²SCAN+rVV10's least direct gap, at the zone-boundary point k = (0, 0.5, 0), is forbidden or nearly so: its Kane energy 2|p|²/m is under 0.01 eV. The first transition at that point whose mean Kane energy is 1 eV or more lies 3.03 eV higher.", "Direct absorption that is under 1 per μm, but can still matter in a thick piece, begins at the least direct gap of 4.89 eV.", "Some polarisation reaches 1 per μm at 6.36 eV, and at 7.16 eV all of them do, a spread of 0.80 eV. The first polarisation lies at 29° from c and the last at 19° from b, 80° apart. In between, the strongest absorption falls back to 1.2 per μm, at 6.50 eV.", "Up to 12 eV, the mean ε₂, smoothed by 0.1 eV, has peaks of 5.3 at 8.1 eV and 1.0 at 9.9 eV.", "The shift exceeds the gap that it corrects, so the strength of the absorption near the edge is uncertain. Where that absorption is strong, the index is uncertain too, even at long wavelengths. In a magnet one shift for all transitions is crude, and those within an ion's own shell, which colour many such crystals, are missing.", "The remaining notes are on the crystal's structure and ground state.", "Its volume ends 7% smaller than in the measured structure from which it began. The calculation leaves out thermal and zero-point expansion.", "The magnetic order is undecided, since the lowest states are too close to rank with confidence. The spins lie 7.1 Å or more apart and hardly couple, so they would be paramagnetic at all but the lowest temperatures."]}, "run_times": {"this_property": ["HSE06 single point with band energies (71 atoms, 18 k-points, bands at 8 k-points, spin-polarised): 5.2 min on 32 vCPUs (Intel Xeon).", "r²SCAN+rVV10 single point with independent-particle optics (71 atoms, 72 k-points, 268 bands, k·p interpolation between the k-points, spin-polarised): 5.6 min on 16 vCPUs (AMD EPYC).", "r²SCAN+rVV10 single point with independent-particle optics (71 atoms, 72 k-points, 1 k-point for the optics, 94 empty bands, spin-polarised): 4.8 min on 16 vCPUs (AMD EPYC).", "Together these used 5.6 vCPU-hours."]}}